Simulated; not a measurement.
{"formula": "CuGa5S8", "space_group": "P-42m", "property": "lattice thermal conductivity", "of": {"temperature_K": 600}, "method": {"name": "the phonons' Boltzmann equation with three-phonon, four-phonon and isotope scattering, and wave-like tunnelling between branches, on forces from r²SCAN", "program": "The DFT code, phono3py 4.13 and FourPhonon 1.3, with our own scripts for the force constants", "known_error": "In our test of r²SCAN near 300 K on 44 crystals that are bonded in three dimensions, it lay typically 13% above single crystals' measured values and 50% above polycrystals', and one in ten was off by a factor of 2."}, "notes": ["The crystal is taken as perfectly ordered, and any mixing of its elements on one kind of site, as in a solid solution, would usually lower the conductivity, and greatly if their masses differ widely.", "The conductivity is a mean over directions, for the perfect lattice as it is at 0 K, whether or not that survives to this temperature.", "The force constants were fitted to the forces in 100 randomly displaced supercells, with Born charges found by perturbation theory with r²SCAN.", "The strongest bonds set the cubic forces' share, which says little of a loosely held atom.", "The carriers' medians are weighted by the heat that each mode carries, and that of the free path needn't be the product of the other two. These medians follow whichever modes still carry the heat, so more scattering can raise them.", "Branches are counted from the lowest at each wavevector.", "The phonons' mesh has 605 wavevectors, and a listed mode's share of the heat is that of all its equivalent wavevectors together. The modes nearest Γ also stand for the longer waves that the mesh misses, so their shares, and those of the lowest frequencies, depend on the mesh. The four-phonon rates are sampled at random, so the lifetime and share of a mode that is scattered mostly that way can be far off.", "Tunnelling between branches is in the conductivity, and is left out of the shares of the heat and of the medians.", "An element's sites are numbered in the order in which the structure lists them.", "Wavevectors q are in the reciprocal axes of the conventional cell.", "The remaining notes are on the crystal's structure and ground state.", "r²SCAN puts Cu's and Ag's filled d levels too high, so such a compound's gap is typically 0.6 to 1.1 eV too narrow, and can close."], "caution": "The crystal's structure or ground state is in some doubt; see the notes after the results.", "structure": {"cell": {"a": 5.2, "c": 10.667}, "sites": [["Cu", "1a", 0, 0, 0], ["Ga", "1b", 0.5, 0.5, 0.5], ["Ga", "4m", 0, 0.5, 0.2459], ["S", "4n", 0.24, 0.24, 0.3822], ["S", "4n", 0.2547, 0.2547, 0.876]], "relaxed_in": "r²SCAN", "starting_structure": "a calculated one, made by putting other elements into a structure from the Materials Project or the Crystallography Open Database and relaxing it with the learned potential PET-OMat"}, "values": {"conductivity_W_per_m_K": 4.3, "conductivity_by_axis_W_per_m_K": {"a": 4.8, "b": 4.8, "c": 3.4}, "isotopically_pure_conductivity_W_per_m_K": 4.4, "conductivity_in_100_nm_grains_W_per_m_K": 2.6, "conductivity_by_axis_within_one_100_nm_grain_W_per_m_K": {"a": 3.0, "b": 3.0, "c": 1.7}, "frequency_below_which_heat_is_carried_in_100_nm_grains_cm-1": {"50%": 56, "90%": 115}, "percent_of_heat_by_the_lowest_three_branches_in_100_nm_grains": 64, "lattice_thermal_diffusivity_mm2_per_s": 2.2, "isochoric_heat_capacity_MJ_per_m3_K": 1.95, "heat_carriers": {"median_free_path_nm": 63, "median_speed_km_per_s": 2.6, "median_lifetime_ps": 24, "percent_of_heat_capacity_that_carries_half_the_heat": 0.56}, "frequency_below_which_heat_is_carried_cm-1": {"50%": 41, "90%": 101}, "percent_of_heat_by_frequency_cm-1": {"0 to 20": 13, "20 to 40": 31, "40 to 60": 27, "60 to 80": 12, "80 to 100": 6, "100 to 120": 6, "over 120": 5}, "percent_of_heat_by_branch": {"1": 33, "2": 22, "3": 23, "4": 4, "5": 3, "6": 2, "7 to 42": 14}, "modes_that_carry_the_most_heat": [{"branch": 3, "at": "q = (1/11, 0, 0)", "equivalent_wavevectors": 4, "frequency_cm-1": 27, "speed_km_per_s": 4.5, "lifetime_ps": 76, "percent_of_heat": 6.2}, {"branch": 1, "at": "q = (1/11, 0, 1/5)", "equivalent_wavevectors": 8, "frequency_cm-1": 20, "speed_km_per_s": 2.3, "lifetime_ps": 120, "percent_of_heat": 4.7}, {"branch": 3, "at": "q = (1/11, 0, 1/5)", "equivalent_wavevectors": 8, "frequency_cm-1": 41, "speed_km_per_s": 4.5, "lifetime_ps": 27, "percent_of_heat": 4.1}, {"branch": 1, "at": "q = (1/11, 0, 0)", "equivalent_wavevectors": 4, "frequency_cm-1": 18, "speed_km_per_s": 3.1, "lifetime_ps": 86, "percent_of_heat": 3.5}, {"branch": 3, "at": "q = (0, 0, 1/5)", "equivalent_wavevectors": 2, "frequency_cm-1": 28, "speed_km_per_s": 4.3, "lifetime_ps": 76, "percent_of_heat": 3.3}, {"branch": 2, "at": "q = (1/11, 0, 0)", "equivalent_wavevectors": 4, "frequency_cm-1": 22, "speed_km_per_s": 3.5, "lifetime_ps": 56, "percent_of_heat": 2.9}, {"branch": 2, "at": "q = (1/11, 0, 1/5)", "equivalent_wavevectors": 8, "frequency_cm-1": 30, "speed_km_per_s": 3.4, "lifetime_ps": 28, "percent_of_heat": 2.4}, {"branch": 2, "at": "q = (1/11, 1/11, 1/5)", "equivalent_wavevectors": 8, "frequency_cm-1": 28, "speed_km_per_s": 2.6, "lifetime_ps": 54, "percent_of_heat": 2.4}], "heat_capacity_weighted_anharmonic_linewidth_percent_of_frequency": 2.5, "cubic_forces_at_classical_thermal_displacements_percent_of_harmonic": 25, "four_phonon_percent_of_heat_carrying_phonons_scattering": 17, "tunnelling_percent_of_conductivity": 5}, "ground_state": {"method": "r²SCAN", "program": "dft", "energy_above_hull_meV_per_atom": 6, "magnetic_order": "none"}, "notes_on_the_results": {"notes": ["The conductivity would be 20% higher without four-phonon scattering, and unchanged in the relaxation-time approximation.", "Our own correction for the longest sound waves, which phono3py's mesh samples poorly, gives 15% of the conductivity.", "The grains' walls are taken to scatter every phonon. The conductivity in grains includes 0.22 W/(m K) of tunnelling, which was calculated again with the walls' scattering added to the modes' widths. The values by axis within one grain include tunnelling.", "Tunnelling isn't calculated again for the mean values without four-phonon scattering and with one isotope of each element, but is held at 0.21 W/(m K).", "By the fitted force constants, the lowest optical mode at Γ is 73 cm⁻¹, moving the atoms mostly perpendicular to c, with 68% of its kinetic energy on Ga (66% on Ga2) and 26% on S (16% on S2 and 11% on S1); and the lowest mode of the waves that double the cell, at Z, is 41 cm⁻¹, moving the atoms mostly perpendicular to c, with 62% of its kinetic energy on Ga (47% on Ga2 and 15% on Ga1) and 34% on S (24% on S1). A mode can be low because its atoms are heavy, so these shares needn't show which atom is held most loosely.", "A separate calculation of its harmonic spectrum, by frozen waves, found no imaginary mode at its own wavevectors.", "The remaining notes are on the crystal's structure and ground state.", "The crystal lies 6 meV per atom above another structure of this formula, one built by analogy with a form of CuIn₅Te₈, in space group C2."]}, "run_times": {"this_property": ["Drawing of randomly displaced supercells: 2 s on 4 vCPUs (AMD EPYC).", "r²SCAN single point, 99 runs: from 14 s (42 atoms, 8 k-points) to 2.4 min (70 atoms, 2×2×2 k-mesh) on 4 vCPUs, summing to 90 min.", "r²SCAN single point, 5 runs: from 13 s (56 atoms, 8 k-points) to 13 s (42 atoms, 12 k-points) on 16 vCPUs, summing to 65 s.", "r²SCAN DFPT permittivity and Born charges with their ground state (14 atoms, 75 k-points, further k-points of its own for the field's response): 59 s on 4 vCPUs (AMD EPYC 9R45).", "phono3py and FourPhonon, phonon Boltzmann transport with three-phonon scattering and randomly sampled four-phonon processes, after a fit of force constants to given forces (14 atoms, 605 three-phonon q-points): 3.2 min on 16 vCPUs (Intel Xeon).", "Together these used 7.2 vCPU-hours."]}}